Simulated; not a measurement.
{"formula": "Sc4IrZn3", "space_group": "P4/mmm", "property": "relaxed structure and formation energy", "method": {"name": "r²SCAN", "program": "dft", "known_error": "On alloys and other crystals with few anions or none in our tests, it missed measured formation enthalpies by 0.05 eV per atom and volumes by 1.5% on average. Its competing phases and elements may have used any of our builds. Put on one zero, their energies agreed within 0.13 meV per atom in nine of ten, but about one magnetic run in fifty ended in another state."}, "notes": ["A learned potential took the relaxation's first steps, and DFT finished it. No distortion of lower symmetry was looked for, except any that an order of spins or orbitals brings, so the crystal may be unstable against one.", "The values with spin–orbit coupling rest on a further run, with no atom moved and the spins started along c. All the others leave it out.", "The hull is built from a list of measured and predicted phases of these elements, in the same method. Most of those were relaxed by a learned potential and then loosely by DFT, which in a few left the potential's cell as it was.", "In our tests the cohesive energies of 22 transition metals missed by 0.4 eV per atom on average, and a compound carries its elements' errors in proportion.", "The states at the Fermi level are averaged over about 0.1 eV.", "A label such as Sc1 counts that element's sites, in the structure's order.", "The formation energy is relative to hcp Sc (ferromagnetic in r²SCAN, unlike the real metal; the moments lower that metal by about 40 meV per Sc atom), fcc Ir and hcp Zn."], "caution": "Some of these results are doubtful; see the notes after them.", "values": {"formation_energy_eV_per_atom": -0.592, "energy_above_hull_meV_per_atom": 18, "cohesive_energy_eV_per_atom": 4.05, "band_gap_eV": 0.0, "states_at_fermi_level_per_eV_per_atom": 0.65, "unenhanced_sommerfeld_coefficient_mJ_per_K2_per_mol_of_atoms": 1.53, "density_g_per_cm3": 6.58, "volume_Å3_per_atom": 17.93, "magnetic_order": "ferromagnetic", "kind_of_order_is_decided_in_this_method": false, "net_moment_μB_per_formula_unit": 0.05, "formation_energy_with_spin_orbit_eV_per_atom": -0.588, "band_gap_with_spin_orbit_eV": 0.0, "states_at_fermi_level_with_spin_orbit_per_eV_per_atom": 0.66, "dimensions_of_bonding": 3, "is_polar": false, "nearest_neighbours_Å": {"Sc–Ir": 2.8, "Sc–Zn": 2.86}, "neighbours": {"Sc1": "4 Ir at 2.80 Å, 4 Zn at 2.89 Å and 6 Sc (1 at 3.15, 4 at 3.28 and 1 at 3.40 Å)", "Sc2": "8 Zn (4 at 2.86 and 4 at 2.87 Å) and 6 Sc (4 at 3.28 and 2 at 3.40 Å)", "Ir": "8 Sc at 2.80 Å, 4 Ir at 3.28 Å and 2 Zn at 3.30 Å", "Zn1": "8 Sc at 2.87 Å and 4 Zn at 3.28 Å", "Zn2": "8 Sc (4 at 2.86 and 4 at 2.89 Å), 4 Zn at 3.28 Å and 1 Ir at 3.30 Å"}, "lowest_mixture_of_other_formulas": [{"formula": "Sc6IrZn5", "space_group": "Cmmm", "share_of_atoms": 0.857, "formation_energy_eV_per_atom": -0.55, "structure_is_from": "Alexandria"}, {"formula": "Sc4Ir3Zn", "space_group": "R-3m", "share_of_atoms": 0.143, "formation_energy_eV_per_atom": -0.968, "structure_is_by_analogy": true}], "energy_above_that_mixture_meV_per_atom": 18}, "structure": {"cell": {"a": 3.276, "c": 13.363}, "sites": [["Sc", "2g", 0, 0, 0.1179], ["Sc", "2g", 0, 0, 0.3727], ["Ir", "1c", 0.5, 0.5, 0], ["Zn", "1d", 0.5, 0.5, 0.5], ["Zn", "2h", 0.5, 0.5, 0.2471]], "relaxed_in": "r²SCAN", "before_relaxation": {"source": "a guess, made by putting other elements into a known structure and scaling its cell", "space_group": "P4/mmm", "cell": {"a": 3.306, "c": 13.584}, "sites": [["Sc", "2g", 0, 0, 0.1107], ["Sc", "2g", 0, 0, 0.3712], ["Ir", "1c", 0.5, 0.5, 0], ["Zn", "1d", 0.5, 0.5, 0.5], ["Zn", "2h", 0.5, 0.5, 0.2427]]}}, "notes_on_the_results": {"notes": ["Another structure of this formula, one from Alexandria in space group P4/mmm too but with its atoms arranged differently, lies 16 meV per atom below the crystal. That structure has a formation energy of −0.609 eV per atom and 17.9 Å³ per atom, and is listed with 8 atoms in its primitive cell. On its own mesh of k-points, that structure's gap is zero in r²SCAN.", "The magnetic order is undecided, since the lowest states are too close to rank with confidence. DFT often gives a metal weak moments that the real one lacks, so this one's may not be real."]}, "run_times": {"relaxation_and_ground_state": ["The learned potential PET-MAD, first guess at the structure, which DFT may not use (8 atoms): 13 s on 4 vCPUs (AMD EPYC).", "r²SCAN single point, 9 runs: from 15 s (8 atoms, 256 k-points, spin-polarised, light settings) to 2.1 min (8 atoms, 676 k-points, spin-polarised) on 4 vCPUs (Intel Xeon), summing to 7.8 min.", "r²SCAN single point, 4 runs (spin-polarised): from 17 s (16 atoms, 338 k-points) to 75 s (32 atoms, 121 k-points, light settings) on 16 vCPUs, summing to 2.2 min.", "r²SCAN relaxation, 4 runs (spin-polarised): from 10 s (8 atoms, 256 k-points, 4 steps) to 65 s (8 atoms, 676 k-points, 4 steps) on 16 vCPUs (Intel Xeon), summing to 2.4 min.", "r²SCAN single point with band energies (8 atoms, 676 k-points, bands at 169 k-points, spin-polarised): 15 s on 16 vCPUs (Intel Xeon).", "r²SCAN single point with density of states, 2 runs (8 atoms, 243 k-points, 1,944-point k-mesh for the density of states, spin-polarised): 11 to 15 s each on 16 vCPUs (Intel Xeon).", "r²SCAN+SOC single point with density of states (8 atoms, 243 k-points, 1,944-point k-mesh for the density of states): 30 s on 16 vCPUs (AMD EPYC).", "Together these used 2.1 vCPU-hours."]}}